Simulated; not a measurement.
{"formula": "BaAuSe3", "space_group": "P2_1/m", "property": "Seebeck coefficient against doping and temperature", "of": {"carriers": "holes"}, "method": {"name": "Boltzmann equation at a constant relaxation time, on r²SCAN's bands with spin–orbit coupling and without rVV10", "program": "The DFT code and BoltzTraP2 26.3.1", "known_error": "In our tests on six undoped semimetals at 300 K, it had the wrong sign in four, and missed the measured coefficients by 9 to 177 μV/K. In later tests with the DFT code on ScAs and WSi₂, whose bands overlap by over 1 eV, it had the right signs, and missed their small coefficients by up to 7 μV/K. Our only test on a doped crystal whose bands overlap by over 0.1 eV in r²SCAN was Cu₃SbSe₄, which is really a semiconductor, and there it missed measured coefficients by up to 340 μV/K. Our checks add no k-points between the lines that a note describes, so a value can occasionally be off by several times what they show, above all where many bands cross near an edge, as in a supercell."}, "notes": ["Each mass is that of one parabolic band with as many holes and the same conductivity or Seebeck coefficient. Those are of the holes alone, and count the undoped crystal's own among them. The Seebeck mass is null where no such band was found.", "While one sign of carrier conducts, the coefficient depends on how the relaxation time changes with energy, and not on its length. The second set of values has scattering in proportion to the density of states, which in doped crystals missed measurements by more, nearly always falling short, and sometimes had the wrong sign. Among undoped semimetals it had the measured sign in CoSi, NbP, NbAs, TaAs and ScAs, but on r²SCAN's bands not in Fe₂VAl.", "The highest power factor is sought among the dopings of 10¹⁷ to 10²¹ per cm³ that give the coefficient the carriers' own sign, and leave the Fermi level within 0.5 eV of the overlap.", "Doping only moves the Fermi level in the static crystal's bands, which is crude at 10²¹ per cm³. Phonon drag and polarons are left out, and whether the crystal can be so doped or so heated isn't calculated."], "caution": "Some of these results are doubtful; see the notes after them.", "structure": {"cell": {"a": 5.416, "b": 5.429, "c": 10.54, "beta": 100.2}, "sites": [["Ba", "2e", -0.0036, 0.25, 0.2763], ["Au", "2e", 0.5805, 0.25, 0.887], ["Se", "2e", 0.1975, 0.25, 0.5974], ["Se", "2e", 0.4289, 0.25, 0.0935], ["Se", "2e", 0.644, 0.25, 0.6604]], "relaxed_in": "r²SCAN+rVV10", "starting_structure": "a calculated one from the Alexandria database"}, "values": {"net_doping_per_cm3": [1e+18, 1e+19, 1e+20, 1e+21], "seebeck_coefficient_microvolt_per_K": {"300 K": [0, 0, 0, -3], "600 K": [1, 1, 0, -8], "900 K": [1, 1, 0, -12]}, "seebeck_coefficient_with_scattering_by_density_of_states_microvolt_per_K": {"300 K": [1, 1, 0, -7], "600 K": [1, 1, 0, -17], "900 K": [1, 1, -1, -26]}, "seebeck_coefficient_by_axis_microvolt_per_K": {"best conducting": {"300 K": [0, 0, 0, -3], "600 K": [1, 1, 0, -8], "900 K": [1, 0, 0, -13]}, "second": {"300 K": [16, 16, 17, 21], "600 K": [33, 34, 35, 41], "900 K": [51, 51, 54, 63]}, "third": {"300 K": [8, 8, 8, 10], "600 K": [17, 17, 17, 49], "900 K": [22, 23, 29, 144]}}, "conductivity_over_relaxation_time_1e18_per_ohm_m_s": {"300 K": [190, 190, 190, 180], "600 K": [190, 190, 190, 180], "900 K": [190, 190, 190, 180]}, "conductivity_over_relaxation_time_by_axis_1e18_per_ohm_m_s": {"best conducting": {"300 K": [570, 570, 570, 540], "600 K": [570, 570, 570, 540], "900 K": [560, 560, 560, 530]}, "second": {"300 K": [1.4, 1.4, 1.5, 3.0], "600 K": [1.4, 1.4, 1.5, 3.0], "900 K": [1.5, 1.5, 1.6, 3.0]}, "third": {"300 K": [0.67, 0.67, 0.69, 0.94], "600 K": [0.68, 0.68, 0.7, 1.0], "900 K": [0.71, 0.71, 0.73, 1.3]}}, "undoped_seebeck_coefficient_microvolt_per_K": {"300 K": 0, "600 K": 1, "900 K": 1}, "undoped_seebeck_coefficient_with_scattering_by_density_of_states_microvolt_per_K": {"300 K": 1, "600 K": 1, "900 K": 1}, "undoped_seebeck_coefficient_by_axis_microvolt_per_K": {"best conducting": {"300 K": 0, "600 K": 1, "900 K": 1}, "second": {"300 K": 16, "600 K": 33, "900 K": 51}, "third": {"300 K": 8, "600 K": 17, "900 K": 22}}, "undoped_conductivity_over_relaxation_time_1e18_per_ohm_m_s": {"300 K": 190, "600 K": 190, "900 K": 190}, "undoped_conductivity_over_relaxation_time_by_axis_1e18_per_ohm_m_s": {"best conducting": {"300 K": 570, "600 K": 570, "900 K": 560}, "second": {"300 K": 1.4, "600 K": 1.4, "900 K": 1.5}, "third": {"300 K": 0.67, "600 K": 0.67, "900 K": 0.7}}, "undoped_carriers_of_each_sign_per_cm3": {"300 K": 2.7e+21, "600 K": 2.7e+21, "900 K": 2.8e+21}, "fermi_level_below_the_valence_band_top_eV": {"300 K": [1.11, 1.11, 1.14, 1.4], "600 K": [1.11, 1.11, 1.14, 1.4], "900 K": [1.11, 1.11, 1.14, 1.39]}, "conductivity_mass_in_electron_masses": {"300 K": [0.88, 0.88, 0.9, 1.1], "600 K": [0.89, 0.89, 0.9, 1.1], "900 K": [0.89, 0.89, 0.91, 1.2]}, "seebeck_mass_in_electron_masses": {"300 K": [null, null, null, null], "600 K": [null, null, null, null], "900 K": [null, null, null, null]}, "highest_power_factor_over_relaxation_time_1e10_W_per_m_K2_s": {"300 K": null, "600 K": null, "900 K": null}, "doping_at_that_power_factor_per_cm3": {"300 K": null, "600 K": null, "900 K": null}, "seebeck_coefficient_at_that_power_factor_microvolt_per_K": {"300 K": null, "600 K": null, "900 K": null}, "overlap_of_these_bands_eV": 2.12}, "ground_state": {"method": "r²SCAN+rVV10", "program": "dft", "energy_above_hull_meV_per_atom": 112, "magnetic_order": "none"}, "notes_on_the_results": {"notes": ["The undoped crystal's own electrons and holes change the coefficient by 10 μV/K or more up to 10²¹ per cm³ at 300 K, up to 10²¹ at 600 K and up to 10²¹ at 900 K, and the second set's often at heavier doping and lower temperature too. Those values, of which some even have their sign reversed, hang on the overlap, and on giving electrons and holes the same relaxation time. r²SCAN can close a real gap. HSE06 gives these bands no gap.", "The bands have an overlap of 2.12 eV, against an overlap of 2.09 eV without spin–orbit coupling. A narrow gap or an overlap can change much with the method, and these results with it.", "Within 0.3 eV of their top, the valence bands have maxima at the zone-boundary point k = (0, 0.5, 0.5) (one valley). Here k is in the reciprocal axes of the conventional cell. Valleys with a barrier of under 15 meV between them count as one. Where two bands cross, the interpolation can make the crossing look like a valley.", "The sums count the calculated bands' states within 1.2 eV of the band edges, with BoltzTraP2's limit on the Fermi function's argument (fd._FD_XMAX) set to 60. For the second set, our script finds the mean squared velocity at each energy in bins of 0.005 meV, on up to eight randomly shifted k-meshes.", "BoltzTraP2 interpolated the bands from 2,946 k-points that symmetry leaves distinct, and misses further points in and around the overlap by about 3 meV. The crystal's lattice planes lie up to 10.4 Å apart, so each k-point near a band edge was put on a line of 16 across the zone, at right angles to those planes. As a check, the sums were repeated with lines of half as many, and with a Fourier series that is smoother from one line to the next, and on a coarser mesh of the interpolated bands, each time with other random shifts. That changes the given tables of Seebeck coefficients and conductivities by 2% or less, with a coefficient's size taken as at least 86 μV/K and at most 500. Any that it changes by over 5%, or doesn't give, is null, as is an axis's coefficient wherever its conductivity is. So is any mass or power factor that rests on one, or itself changes by over 10%, or whose best doping isn't settled.", "If the real crystal has a gap, even HSE06 may leave it too narrow or closed, since the structure was relaxed without one, which can move the bonds that set it.", "The undoped values hang on the overlap, and the coefficient above all on the assumption that electrons and holes have the same relaxation time.", "The values without an axis are for grains of all orientations side by side. In so low a symmetry the axes are the conductivity's principal ones, which are found anew at each doping and temperature. It can conduct under 5% as well along the second and along the third as it does at best, so the coefficient there is of little use, and a few carriers of the other sign can set it."]}, "run_times": {"this_property": ["r²SCAN single point (10 atoms, 36 k-points): 12 s on 4 vCPUs (AMD EPYC).", "r²SCAN single point (10 atoms, 320 k-points): 13 s on 16 vCPUs (AMD EPYC).", "r²SCAN single point with band energies (10 atoms, 144 k-points, bands at 240 k-points): 17 s on 16 vCPUs (AMD EPYC).", "r²SCAN+SOC single point with band energies, 7 runs (10 atoms, 180 k-points): from 35 s (bands at 133 k-points) to 2.5 min (bands at 129 k-points) on 16 vCPUs, summing to 12 min.", "r²SCAN+SOC single point with band energies, 9 runs (10 atoms, 180 k-points): from 87 s (bands at 236 k-points) to 5.4 min (bands at 237 k-points) on 16 vCPUs (Intel Xeon), summing to 24 min.", "BoltzTraP2, band interpolation and Boltzmann transport, 2 runs (10 atoms, 12 bands, 2,946 irreducible k-points): 2.4 to 3.5 min each on 16 vCPUs (AMD EPYC).", "BoltzTraP2, band interpolation and Boltzmann transport, 2 runs (10 atoms, 12 bands): 82 s (2,946 irreducible k-points) and 2.1 min (1,950 irreducible k-points) on 4 vCPUs (Intel Xeon).", "BoltzTraP2, band interpolation and search for valleys (10 atoms, 12 bands, 824 irreducible k-points): 14 s on 4 vCPUs (AMD EPYC).", "Together these used 11 vCPU-hours."]}}